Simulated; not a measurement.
{"material": "amorphous SiO₂/largely crystalline HfO₂ with an oxide layer of 75% Ga and 25% Tl", "family": "dipole layers between amorphous silica and largely crystalline hafnia", "design": {"dopant": "Tl", "codopant": "Ga", "share": 75}, "added_cations_1e14_per_cm2": {"Ga": 5.44, "Tl": 1.81}, "method": "Learned potentials made this structure. NEP89 quenched the two films, and PET-MAD relaxed them, and then, with every mass set to 25 u, melted the middle of the stack at 5000 K, held it at 3200 K for 4.5 ps, cooled it to 1400 K in 9 ps and then to 100 K, and relaxed it. r²SCAN at 500 eV (PAW, Γ point, dipole correction) then relaxed it for up to 12 steps, towards 0.12 eV/Å. Atoms tagged 0 stayed where the potentials put them, and those tagged 2 moved as one body. The undoped stacks' and crystalline oxides' values were calculated beforehand in the DFT code, with the same PAW files. A threshold shift is the vacuum step of a blank, which is the same stack with a layer of HfO₂, less this stack's.", "check_against_measurements": "This method missed its check: for six elements, differences between mean shifts were 0.32 V off, where 0.25 was allowed and predicting no change gives 0.44. That supports a large change's direction, and not its size. The other quantities are unchecked. No measured shift was compared for Ga. No measured shift was compared for Tl.", "limits": "There is no silicon channel, gate metal or fixed charge, and the layer was put at the interface by hand. The potentials have no explicit long-range electrostatics. PET-MAD's energies favour large dipoles more than r²SCAN's do, so it probably exaggerates differences between layers. The slab's free faces can set its gap. The melt's height is fixed by an assumed volume for each oxide, which the added thickness mostly repeats.", "note": "This is one small glass. Its step scatters from glass to glass by 0.6 to 1.2 V, depending on the layer, so only the mean of many is a prediction. A state's shares are as the DFT code divides it among the atoms, and another division would give other shares.", "zero_of_the_shifts": "The blank only adds HfO₂ to HfO₂, which should shift nothing, yet its vacuum step lies 0.26 ± 0.05 V from that of the stack with no layer, for an unknown cause. So the zero of these shifts is unsure by about that much, and those from the blank were mostly more negative than the measured ones.", "threshold_shift_of_all_cells_V": {"mean": -0.435, "standard_error": 0.077, "cells": 125, "mean_from_the_stack_with_no_layer": -0.174}, "r2SCAN": {"vacuum_step_hafnia_less_silica_eV": -0.881, "slab_gap_eV": 4.248, "highest_filled_state_shares": {"O": 0.72, "Si": 0.0, "Hf": 0.03, "Ga": 0.02, "Tl": 0.23}, "lowest_empty_state_shares": {"O": 0.45, "Si": 0.01, "Hf": 0.11, "Ga": 0.1, "Tl": 0.32}, "threshold_shift_V": 0.085, "largest_force_left_eV_per_angstrom": 0.076, "dopants": {"Ga": {"effective_coordination_number": 4.05, "oxygen_bond_angstrom": 1.865, "share_of_its_oxygens_on_Si": 0.33, "share_of_its_oxygens_on_Hf": 0.57}, "Tl": {"effective_coordination_number": 3.61, "oxygen_bond_angstrom": 2.714, "share_of_its_oxygens_on_Si": 0.12, "share_of_its_oxygens_on_Hf": 0.75}}, "Si_O_Si_bridges": 45, "oxygens_on_one_Si": 6, "O_O_bonds": 0}, "structure_from_the_learned_potentials": {"cell_angstrom": [10.5, 10.5, 29.0], "elements": "O Si O O Si O O O Si O O O Si Si O O Si O O Si Si Si O O O O O O O Si Si O O Si O Si Si O Si O O O O O O O Si O O Si O Si O Si O Si O O O Si O O O Si O O Si Si O O O O O O Hf O O Hf O Hf O Hf O O Hf O O O O O O Hf O O Hf Hf O O Hf O Hf O O O O O O Hf Hf Hf O Hf O Hf Hf O Hf O O O O Hf O O O Hf Hf O O Hf O O O Hf O O Hf O O O Hf O O O Ga O Ga O O Tl O Ga O O O O Ga Ga Tl O O Ga", "tags": "111010011110011110000000011011011100110100001000111110100110100100001011222122221211212122112121111122112111112221121122112212211222121112221221111111111111111111", "positions_angstrom": [[0.267, 8.399, 12.654], [9.732, 9.544, 12.152], [6.003, 6.197, 9.288], [5.727, 4.44, 7.5], [2.96, 8.068, 11.201], [9.86, 3.636, 6.101], [4.069, 10.345, 7.839], [7.714, 7.795, 10.699], [0.705, 1.625, 11.983], [6.772, 3.744, 9.777], [6.32, 7.487, 12.997], [3.89, 1.062, 5.497], [5.192, 7.603, 6.285], [6.038, 0.831, 11.101], [1.143, 4.892, 10.32], [3.298, 5.672, 9.183], [1.747, 6.099, 9.402], [2.062, 2.992, 5.85], [9.553, 6.292, 6.259], [6.739, 4.906, 8.658], [4.602, 10.347, 6.294], [10.162, 10.208, 6.727], [0.714, 2.523, 8.037], [4.682, 3.587, 5.413], [3.867, 2.398, 7.755], [8.322, 9.23, 12.879], [2.208, 1.357, 12.511], [0.279, 1.008, 5.929], [8.956, 2.297, 9.581], [8.523, 8.651, 9.569], [3.622, 2.554, 6.136], [1.742, 7.5, 10.25], [4.734, 1.133, 12.026], [7.101, 8.497, 12.05], [6.201, 0.14, 6.462], [4.479, 6.776, 9.128], [1.446, 4.499, 11.877], [0.664, 1.357, 10.406], [4.22, 1.172, 8.781], [3.16, 1.249, 9.978], [7.399, 4.626, 5.525], [4.439, 8.884, 5.587], [8.222, 4.952, 7.972], [5.248, 6.187, 5.49], [5.677, 1.123, 9.541], [1.017, 6.368, 7.966], [5.783, 4.693, 5.908], [9.318, 7.638, 8.594], [1.325, 7.263, 14.779], [0.268, 7.032, 13.575], [2.893, 9.65, 11.458], [3.269, 0.698, 11.497], [10.196, 0.543, 12.662], [8.778, 4.847, 6.425], [6.342, 9.794, 11.404], [7.301, 9.563, 6.964], [8.658, 9.953, 6.186], [0.49, 3.196, 12.292], [2.956, 7.316, 12.586], [10.303, 7.266, 7.35], [7.217, 1.894, 11.617], [10.142, 0.188, 8.281], [4.367, 7.405, 7.655], [7.964, 3.074, 10.623], [7.586, 9.566, 8.567], [0.325, 8.695, 6.696], [10.347, 1.604, 9.048], [0.586, 2.57, 6.421], [8.599, 4.23, 11.514], [6.732, 8.081, 6.562], [9.504, 9.554, 10.541], [4.312, 7.842, 10.316], [8.71, 9.476, 21.573], [5.211, 6.753, 21.772], [1.712, 8.227, 23.158], [10.253, 5.268, 16.202], [3.453, 1.831, 23.582], [10.458, 0.391, 22.052], [5.204, 4.224, 21.575], [10.458, 5.64, 22.059], [8.531, 5.448, 17.964], [5.213, 8.226, 23.162], [10.316, 2.667, 16.467], [8.511, 3.56, 14.237], [6.959, 0.389, 22.059], [3.499, 8.442, 18.869], [6.957, 1.829, 23.587], [5.541, 10.393, 17.47], [10.461, 9.522, 23.525], [1.709, 6.752, 21.77], [6.989, 0.286, 19.802], [8.808, 4.222, 19.601], [1.708, 1.503, 21.766], [5.628, 2.733, 18.709], [8.705, 2.976, 23.163], [1.884, 9.53, 19.358], [3.52, 0.222, 19.971], [8.89, 7.98, 17.577], [6.888, 1.422, 18.005], [2.968, 4.377, 12.284], [1.705, 2.975, 23.159], [6.964, 9.522, 23.535], [9.21, 6.575, 13.826], [1.899, 2.86, 18.115], [3.46, 7.083, 23.582], [4.386, 6.128, 14.598], [6.205, 0.394, 14.606], [5.198, 4.512, 19.378], [8.576, 4.03, 16.277], [1.358, 4.046, 16.538], [10.457, 1.828, 23.583], [3.459, 5.64, 22.057], [8.71, 6.753, 21.771], [6.768, 2.227, 14.184], [0.064, 1.625, 18.292], [8.708, 1.506, 21.77], [10.371, 6.544, 18.077], [1.366, 0.137, 17.78], [3.463, 9.525, 23.533], [10.462, 7.08, 23.586], [0.047, 3.091, 19.719], [8.784, 9.352, 19.252], [5.216, 9.474, 21.577], [5.209, 1.502, 21.773], [7.002, 5.189, 20.024], [8.712, 8.226, 23.16], [6.958, 5.638, 22.06], [10.274, 5.631, 19.889], [8.445, 2.83, 18.228], [3.458, 0.389, 22.056], [6.948, 4.271, 23.536], [1.715, 9.474, 21.572], [1.58, 5.459, 18.005], [5.205, 2.977, 23.161], [6.824, 8.274, 19.077], [10.377, 0.223, 19.917], [5.094, 9.484, 19.362], [8.699, 4.226, 21.578], [6.962, 7.079, 23.587], [1.705, 4.224, 21.576], [7.004, 6.888, 17.528], [10.45, 4.271, 23.532], [3.454, 4.274, 23.533], [3.361, 5.008, 19.957], [6.189, 6.658, 14.629], [0.262, 8.237, 19.166], [3.153, 7.56, 14.381], [5.436, 5.81, 17.941], [3.776, 9.088, 15.148], [9.403, 9.529, 15.652], [5.358, 3.434, 13.9], [5.438, 9.641, 15.699], [8.784, 0.275, 17.828], [7.126, 2.439, 16.132], [6.375, 8.044, 15.93], [7.244, 5.587, 15.724], [9.161, 4.858, 13.101], [3.838, 4.431, 13.916], [2.551, 0.772, 15.586], [2.61, 3.864, 15.108], [0.578, 5.59, 12.76], [1.721, 4.154, 19.554]]}, "structure_after_r2SCAN": {"cell_angstrom": [10.5, 10.5, 29.0], "elements": "O Si O O Si O O O Si O O O Si Si O O Si O O Si Si Si O O O O O O O Si Si O O Si O Si Si O Si O O O O O O O Si O O Si O Si O Si O Si O O O Si O O O Si O O Si Si O O O O O O Hf O O Hf O Hf O Hf O O Hf O O O O O O Hf O O Hf Hf O O Hf O Hf O O O O O O Hf Hf Hf O Hf O Hf Hf O Hf O O O O Hf O O O Hf Hf O O Hf O O O Hf O O Hf O O O Hf O O O Ga O Ga O O Tl O Ga O O O O Ga Ga Tl O O Ga", "tags": "111010011110011110000000011011011100110100001000111110100110100100001011222122221211212122112121111122112111112221121122112212211222121112221221111111111111111111", "positions_angstrom": [[0.173, 8.407, 12.614], [9.671, 9.575, 12.127], [6.003, 6.196, 9.285], [5.727, 4.44, 7.5], [2.929, 8.103, 11.171], [9.86, 3.636, 6.101], [4.069, 10.345, 7.839], [7.695, 7.798, 10.689], [0.686, 1.63, 11.969], [6.744, 3.72, 9.746], [6.187, 7.565, 12.928], [3.89, 1.062, 5.497], [5.192, 7.603, 6.285], [6.025, 0.855, 11.058], [1.042, 4.959, 10.302], [3.283, 5.684, 9.203], [1.731, 6.128, 9.404], [2.062, 2.992, 5.85], [9.553, 6.292, 6.259], [6.739, 4.906, 8.658], [4.602, 10.347, 6.294], [10.162, 10.208, 6.727], [0.714, 2.523, 8.037], [4.682, 3.587, 5.413], [3.867, 2.398, 7.755], [8.239, 9.292, 12.83], [2.192, 1.389, 12.507], [0.279, 1.008, 5.929], [8.951, 2.288, 9.566], [8.514, 8.649, 9.562], [3.622, 2.554, 6.136], [1.728, 7.561, 10.188], [4.741, 1.172, 12.009], [7.036, 8.53, 12.001], [6.201, 0.14, 6.462], [4.479, 6.776, 9.128], [1.287, 4.537, 11.858], [0.67, 1.342, 10.395], [4.22, 1.172, 8.781], [3.168, 1.272, 9.978], [7.399, 4.626, 5.525], [4.439, 8.884, 5.587], [8.222, 4.952, 7.972], [5.248, 6.187, 5.49], [5.684, 1.153, 9.503], [1.017, 6.368, 7.966], [5.783, 4.693, 5.908], [9.318, 7.638, 8.594], [1.123, 7.247, 14.757], [0.088, 7.051, 13.534], [2.903, 9.685, 11.44], [3.261, 0.733, 11.501], [10.169, 0.553, 12.641], [8.778, 4.847, 6.425], [6.3, 9.814, 11.317], [7.301, 9.563, 6.964], [8.658, 9.953, 6.186], [0.405, 3.188, 12.242], [2.818, 7.353, 12.551], [10.303, 7.266, 7.35], [7.197, 1.912, 11.592], [10.142, 0.188, 8.281], [4.367, 7.405, 7.655], [7.948, 3.072, 10.587], [7.586, 9.566, 8.567], [0.325, 8.695, 6.696], [10.347, 1.604, 9.048], [0.586, 2.57, 6.421], [8.571, 4.267, 11.428], [6.732, 8.081, 6.562], [9.468, 9.582, 10.518], [4.301, 7.839, 10.321], [8.234, 9.686, 21.449], [4.735, 6.963, 21.648], [1.236, 8.437, 23.034], [9.865, 5.433, 16.101], [2.977, 2.042, 23.458], [9.981, 0.601, 21.928], [4.728, 4.434, 21.452], [9.982, 5.85, 21.935], [8.118, 5.586, 17.846], [4.737, 8.437, 23.039], [9.941, 2.84, 16.357], [8.183, 3.675, 14.138], [6.483, 0.599, 21.935], [3.047, 8.651, 18.737], [6.48, 2.039, 23.463], [5.106, 10.583, 17.336], [9.985, 9.732, 23.401], [1.233, 6.963, 21.646], [6.527, 0.478, 19.68], [8.346, 4.403, 19.488], [1.231, 1.713, 21.642], [5.213, 2.924, 18.591], [8.229, 3.186, 23.039], [1.433, 9.723, 19.244], [3.056, 0.433, 19.845], [8.424, 8.133, 17.542], [6.461, 1.603, 17.875], [2.808, 4.456, 12.261], [1.229, 3.185, 23.035], [6.488, 9.733, 23.411], [9.003, 6.666, 13.719], [1.506, 3.016, 18.017], [2.984, 7.293, 23.458], [4.135, 6.228, 14.57], [6.078, 0.435, 14.542], [4.745, 4.697, 19.25], [8.203, 4.175, 16.181], [0.977, 4.232, 16.448], [9.981, 2.038, 23.459], [2.982, 5.85, 21.933], [8.234, 6.964, 21.647], [6.493, 2.305, 14.082], [-0.378, 1.817, 18.179], [8.232, 1.716, 21.646], [9.941, 6.722, 17.986], [0.916, 0.325, 17.661], [2.987, 9.735, 23.41], [9.986, 7.291, 23.462], [-0.382, 3.326, 19.577], [8.317, 9.54, 19.146], [4.74, 9.684, 21.453], [4.733, 1.712, 21.649], [6.538, 5.426, 19.872], [8.236, 8.437, 23.036], [6.482, 5.848, 21.936], [9.76, 5.854, 19.79], [8.04, 2.965, 18.144], [2.982, 0.599, 21.932], [6.472, 4.481, 23.413], [1.239, 9.684, 21.448], [1.133, 5.619, 17.946], [4.729, 3.187, 23.038], [6.331, 8.45, 18.976], [9.91, 0.428, 19.798], [4.634, 9.693, 19.243], [8.223, 4.436, 21.455], [6.486, 7.289, 23.464], [1.229, 4.434, 21.452], [6.569, 7.01, 17.49], [9.974, 4.481, 23.409], [2.978, 4.484, 23.41], [2.914, 5.205, 19.838], [5.908, 6.786, 14.551], [-0.158, 8.427, 19.042], [2.911, 7.661, 14.344], [4.955, 5.952, 17.775], [3.489, 9.242, 15.014], [8.969, 9.671, 15.569], [5.058, 3.479, 13.845], [5.138, 9.767, 15.589], [8.333, 0.433, 17.709], [6.754, 2.595, 16.027], [6.043, 8.166, 15.864], [6.912, 5.714, 15.642], [8.918, 4.951, 13.044], [3.587, 4.536, 13.922], [2.467, 1.067, 15.796], [2.303, 4.01, 15.083], [0.384, 5.592, 12.749], [1.304, 4.314, 19.448]]}, "run_times": ["melt and quench of 2 cells with the learned potential PET-MAD, 64 runs (162 atoms): 3,101 to 7,456 s each on 4 vCPUs (AMD EPYC, Intel Xeon).", "r²SCAN relaxation, 126 runs (162 atoms): 112 to 1,014 s each on 16 vCPUs (AMD EPYC, Intel Xeon).", "HSE06 single point, 4 runs (162 atoms): 435 to 557 s each on 16 vCPUs (AMD EPYC)."]}